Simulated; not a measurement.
{"formula": "InNbO4", "space_group": "C2/m", "property": "point defect", "of": {"defect": "F on O's site", "site": ["O", "4i", 0.1312, 0, 0.9877]}, "method": {"name": "r²SCAN supercell at one k-point, searched from several starting structures in PBEsol, relaxed in VASP, given its energies by single points in our DFT code, corrected for its size, and set against HSE06's band edges", "program": "VASP 6.6.1 for the supercells' structures, with our DFT code for their energies, our DFT code for the band edges and the permittivity, and pydefect 0.10.1 for the correction", "known_error": "Twenty donors' levels were 0.15 eV from measured ones on average, but the seven deeper than 0.1 eV were 0.4 off and the worst 1.4; formation energies were 0.5 eV off for Schottky and Frenkel pairs, nearly all in halides, and a like calculation of neutral oxygen vacancies was 0.8 eV off. All those tests but the oxygen vacancies' had VASP's energies for the supercells, and not our DFT code's. The cells weren't relaxed again in our DFT code, which would usually change the energies only slightly. A capture's relaxation and emission peak are more sensitive to that."}, "notes": ["The remaining notes are on the crystal's structure and ground state.", "In a wide-gap oxide of Ti, V, Nb, Ta, Mo or W, the gap in r²SCAN is typically 0 to 15% below the measured edge of absorption, by our tests."], "caution": "Some of these results are doubtful; see the notes after them.", "values": {"host_band_gap_eV": 5.05, "stable_charges": [1, 0], "further_charges_may_be_stable": true, "transition_levels": [{"charges": "+1/0", "above_valence_band_eV": 4.15, "below_conduction_band_eV": 0.91}], "formation_energy_with_fermi_level_at_valence_band_top_eV": {"+1": -3.09, "0": 1.06, "-1": 6.67}, "formation_energy_with_fermi_level_in_mid_gap_eV": -0.56, "growth_for_these_energies": {"favours_the_defect": "most", "chemical_potentials_from_elements_at_0_K_eV": {"F": -3.81, "O": -3.1}, "in_equilibrium_with": ["elemental In", "solid InOF from the Materials Project", "solid NbO₂F from our own calculations"]}, "unpaired_electrons": {"+1": 0, "0": 1}, "capture_of_a_carrier": {"charge_before": 0, "captures": "hole", "zero_phonon_line_eV": 4.15, "relaxation_energy_eV": null, "mean_phonon_energy_meV": null, "huang_rhys_factor": null, "classical_barrier_to_nonradiative_capture_eV": null, "emission_peak_if_radiative_eV": null, "emission_width_at_300_K_eV": null}}, "structure": {"cell": {"a": 13.252, "b": 3.89, "c": 6.967, "beta": 107.35}, "sites": [["In", "4i", 0.1942, 0, 0.2986], ["Nb", "4i", 0.0985, 0, 0.7177], ["O", "4i", 0.0502, 0, 0.3695], ["O", "4i", 0.1312, 0, 0.9877], ["O", "4i", 0.2468, 0, 0.6472], ["O", "4i", 0.3731, 0, 0.3051]], "relaxed_in": "r²SCAN", "starting_structure": "a calculated one from the Open Quantum Materials Database"}, "ground_state": {"method": "r²SCAN", "program": "our DFT code", "energy_above_hull_meV_per_atom": 45, "magnetic_order": "none"}, "notes_on_the_results": {"notes": ["Charges from +1 to −1 were calculated, in a supercell of 72 atoms whose images lie 9.9 Å apart. There, at one mean-value k-point, away from Γ, VASP relaxed twelve defect structures with PBEsol, and then, with r²SCAN, the best at each charge that the defect held. A relaxation stops, often at its first step in the second functional, once it is predicted to gain under 4 meV more in the first or 8 meV in the second, and that gain is counted. One that runs out of steps may have up to 50 meV left. The size correction (after Kumagai and Oba) uses a static permittivity of 11 to 32 by axis. Of three sites it is on the one that is lowest at a charge of +1, by 0.04 and 0.29 eV in PBEsol. Its other charges were started only there, and on another site its levels may differ. Of the four sites that O has, only three were calculated.", "Aligned by the mean electrostatic potential, HSE06's valence-band top lies 0.71 eV below r²SCAN's, and its conduction-band bottom 0.40 eV above r²SCAN's, whose gap is 3.94 eV with the supercell's settings. Unless it is said below, a deep level stays put while those edges move, so its depth changes by that edge's shift.", "The formation energies and levels are from single points in our DFT code with r²SCAN, at the same k-point, on the structures that VASP relaxed: the perfect cell's and the defect's at charges of +1, 0 and −1. The elements' energies are our DFT code's too, as the chemical potentials are. The structures, the spins, the orbitals that decide which states count and the relaxation that follows a capture are VASP's. So are r²SCAN's own gap and band edges above, and the energy by which the perfect crystal traps a carrier, which therefore compares only roughly with the energies here.", "At a charge of +1, it has 1 Nb at 2.04 Å and 1 In at 2.13 Å, where O had 1 Nb at 1.80 Å and 1 In at 2.08 Å. At a charge of 0, with one unpaired electron and 57% of the atoms' spin on one Nb, it has 1 Nb at 2.07 Å and 1 In at 2.10 Å, where O had 1 Nb at 1.80 Å and 1 In at 2.08 Å.", "At a charge of 0 the defect can capture a hole from the valence-band top, which frees 4.15 eV. The energy that the atoms then give to phonons is too sensitive to the small forces that were left on the initial structure, so it isn't given, and nor is what follows from it. Any error in HSE06's gap passes into these energies. The hole is taken from its band's edge, though by this method it first traps itself in this crystal, by 0.64 eV, which would lower the zero-phonon line by as much.", "At a charge of −1 the extra electrons spread widely from each of the search's usual starting structures that settled in PBEsol, whose conduction band lies too low. So four distorted starting structures were relaxed again at a k-point where that band lies 0.22 eV higher. None gave a settled structure with those electrons localised in the gap. A DX centre isn't ruled out.", "F₂ and O₂ are taken as no richer than at 1000 K and 1 bar, and all else is at 0 K. With the Fermi level less than 3.09 eV above the valence-band top its energy is below zero, so it would form until it had pushed the Fermi level back. The supercell's shape and volume were held, and the strain around this F reaches its images, so the formation energies may be too high or too low.", "At a charge of −1, where it isn't stable, the last carriers may be the band's own, which only so small a cell holds near the defect. Only the nearest neighbours are listed, so longer bonds may be left out. In such a compound of Nb, HSE06's gap may be too wide as well as too narrow, and the levels' depths err with it. The edges' error also passes into the formation energies of charged states, and of those with a shallow or localised carrier.", "The remaining notes are on the crystal's structure and ground state.", "The crystal lies 45 meV per atom above another structure of this formula, a measured one (COD 1524100) in space group P2/c."]}, "run_times": {"this_property": ["Our DFT code, r²SCAN single point (12 atoms, 72 k-points): 7 s on 4 vCPUs (Intel Xeon).", "Our DFT code, HSE06 single point with band energies (12 atoms, 36 k-points, bands at 5 k-points): 40 s on 16 vCPUs (Intel Xeon).", "Our DFT code, r²SCAN single point with band energies (12 atoms, 135 k-points, bands at 4 k-points): 13 s on 4 vCPUs (Intel Xeon).", "Our DFT code, r²SCAN DFPT Γ-point phonons, permittivity and Born charges with their ground state (12 atoms, 72 k-points, further k-points of its own for the field's response): 22 s on 16 vCPUs (AMD EPYC).", "pydefect, finite-size charge corrections, 14 runs: 2 to 3 s each on 4 vCPUs, summing to 31 s.", "Our DFT code, r²SCAN single point, 4 runs (72 atoms, 1 k-point): from 39 s to 2.4 min (spin-polarised) on 4 vCPUs (Intel Xeon), summing to 5.6 min.", "Its runs, timed or not, include those on the perfect crystal, and any on an element, but not those behind its hull of competing phases."]}}